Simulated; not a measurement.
{"formula": "Ba8Sb5H", "space_group": "I-4", "property": "Mössbauer parameters", "of": {"nucleus": "121Sb"}, "method": {"name": "r²SCAN+rVV10", "program": "dft", "known_error": "In our tests its isomer shifts missed 16 measured ones by 0.5 mm/s on average, and its quadrupole couplings missed 83 measured ones of various elements, three of them Sb's, by 10% in the median."}, "notes": ["The parameters are for atoms at rest. Velocities are for the γ ray of 37.13 keV. The coupling is eQVzz, for the ground level's tabulated quadrupole moment Q of −543 mb (Stone, IAEA, INDC(NDS)-0833, 2021). A site's number counts its element's sites in the structure's order.", "The isomer shift is against InSb, from the density at the nucleus by a straight line that is fitted to the measured shifts of 16 sites. In our tests that line put InSb itself at +0.47 mm/s, and not at zero. How well it ranks similar crystals hasn't been tested.", "Spin–orbit coupling is left out, which can move the gradients at and beside Sb. In our tests it moved some heavy elements' by next to nothing, and Bi's in Bi₂Se₃ by over half.", "Where the asymmetry is near 1, the signs and Vzz's axis say little.", "The remaining notes are on the crystal's structure and ground state.", "The gap in r²SCAN+rVV10 is typically 20 to 30% too narrow, by our tests.", "With spin–orbit coupling a gap in r²SCAN+rVV10 is usually too narrow, so it needn't be nearer the real one than the gap without."], "structure": {"cell": {"a": 10.345, "c": 10.455}, "sites": [["Ba", "8g", 0.0716, 0.1796, 0.3], ["Ba", "8g", 0.0747, 0.3176, 0.9348], ["Sb", "2a", 0, 0, 0], ["Sb", "8g", 0.1274, 0.2482, 0.6201], ["H", "2c", 0, 0.5, 0.25]], "relaxed_in": "r²SCAN+rVV10", "starting_structure": "a calculated one from the Alexandria database"}, "values": {"sites": {"Sb1": {"isomer_shift_mm_per_s": 1.14, "quadrupole_coupling_mm_per_s": -2.96, "Vzz_1e21_V_per_m2": 6.74, "asymmetry": 0, "Vzz_axis": "along c"}, "Sb2": {"isomer_shift_mm_per_s": 1.17, "quadrupole_coupling_mm_per_s": 2.52, "Vzz_1e21_V_per_m2": -5.74, "asymmetry": 0.86, "Vzz_axis": "at 38° to its shortest bond (to Ba)"}}, "mean_isomer_shift_mm_per_s": 1.17}, "ground_state": {"method": "r²SCAN+rVV10", "program": "dft", "energy_above_hull_meV_per_atom": 46, "magnetic_order": "none"}, "notes_on_the_results": {"notes": ["By Löwdin's projections, Sb1's valence shell holds 1.52 s and 3.97 p electrons, of which the p orbital along the axis of Vzz holds 1.30 electrons, and the two across it 1.33 each on average; Sb2's valence shell holds 1.52 s and 3.99 p electrons, of which the p orbital along the axis of Vzz holds 1.34 electrons, and the two across it 1.32 each on average. These counts move charge from anions to cations, so they compare only between sites with like neighbours, and to about 0.03 electron. In our tests an imbalance of under 0.2 electron followed the gradient poorly. In a few test crystals an s electron was worth about −19 mm/s of shift, and a p electron +1."]}, "run_times": {"this_property": ["r²SCAN+rVV10 single point with electric field gradients (14 atoms, 72 k-points): 82 s on 4 vCPUs (Intel Xeon).", "r²SCAN+rVV10 single point (14 atoms, 72 k-points): 2.0 min on 4 vCPUs (Intel Xeon).", "Together these used 13 vCPU-minutes."]}}